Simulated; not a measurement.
{"formula": "BaZn(BO3)F", "space_group": "P-6", "property": "effective masses", "method": {"name": "r²SCAN without spin–orbit coupling or phonons, as the bare bands' conductivity masses, averaged over each edge's carriers at 300 K", "program": "The DFT code and BoltzTraP2 26.3.1", "known_error": "In our tests against HSE06 with spin–orbit coupling, r²SCAN's mean masses were 8% off for the electrons of 12 semiconductors and 13% off for the holes of nine, which were mostly too light."}, "notes": ["A carrier's mass is the harmonic mean over directions.", "The distance to the next band is the least at one k-point, among the states within 0.1 eV of the edge.", "The remaining notes are on the crystal's structure and ground state.", "The gap in r²SCAN is typically 20 to 30% too narrow, by our tests."], "structure": {"cell": {"a": 5.061, "c": 4.294}, "sites": [["Ba", "1a", 0, 0, 0], ["Zn", "1d", "1/3", "2/3", 0.5], ["B", "1f", "2/3", "1/3", 0.5], ["O", "3k", 0.3836, 0.074, 0.5], ["F", "1c", "1/3", "2/3", 0]], "relaxed_in": "r²SCAN", "starting_structure": "a measured one from the Crystallography Open Database"}, "values": {"electron_mass_mₑ": 0.51, "electron_masses_by_direction_mₑ": {"in the ab plane": 0.52, "along c": 0.49}, "electron_density_of_states_mass_mₑ": 0.5, "effective_density_of_conduction_states_at_300_K_per_cm3": 9e+18, "conduction_bottom_at": "Γ", "distance_to_the_next_conduction_band_eV": 2.36, "hole_mass_mₑ": 2.6, "hole_masses_by_direction_mₑ": {"in the ab plane": 2.0, "along c": 7.8}, "hole_density_of_states_mass_mₑ": 4.5, "effective_density_of_valence_states_at_300_K_per_cm3": 2.4e+20, "valence_top_at": "K", "distance_to_the_next_valence_band_eV": 0.67}, "ground_state": {"method": "r²SCAN", "program": "dft", "energy_above_hull_meV_per_atom": 8, "magnetic_order": "none"}, "run_times": {"this_property": ["r²SCAN single point with band energies, 5 runs (7 atoms, 150 k-points): from 5 s (bands at 77 k-points) to 18 s (bands at 320 k-points) on 4 vCPUs (AMD EPYC), summing to 58 s.", "BoltzTraP2, band interpolation and Boltzmann transport (7 atoms, 2 bands, 391 irreducible k-points): 10 s on 4 vCPUs (AMD EPYC).", "Together these used 4.5 vCPU-minutes."]}}